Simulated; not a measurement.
{"formula": "Sc2CuZn", "space_group": "Fm-3m", "property": "plasma frequency and Fermi velocity", "method": {"name": "r²SCAN", "program": "The DFT code and BoltzTraP2 26.3.1", "known_error": "In our tests on 28 metals, its plasma frequencies missed the measured ones by 13% in the median and were mostly too high, most of all in the magnets Fe and FeSn, at 1.7 and 2.6 times the measured."}, "notes": ["BoltzTraP2 interpolated the bands from 256 irreducible k-points. The sums over the Fermi surface are at 300 K, without spin–orbit coupling. The plasma frequency is Drude's, unscreened. All electrons are taken to have one mean free path λ, which isn't calculated. Correlations that make electrons heavier are left out."], "values": {"plasma_frequency_eV": 5.21, "rms_fermi_velocity_1e5_m_per_s": 5.24, "resistivity_times_mean_free_path_1e-16_ohm_m2": 9.74}, "structure": {"cell": {"a": 6.571}, "sites": [["Sc", "8c", 0.25, 0.25, 0.25], ["Cu", "4a", 0, 0, 0], ["Zn", "4b", 0.5, 0.5, 0.5]], "relaxed_in": "r²SCAN", "starting_structure": "a calculated one from the Materials Project"}, "ground_state": {"method": "r²SCAN", "program": "dft", "energy_above_hull_meV_per_atom": 11, "magnetic_order": "none"}, "notes_on_the_results": {"notes": ["On their own k-mesh, these sums have 0.67 states per eV and atom at the Fermi level."]}, "run_times": {"this_property": ["r²SCAN single point with band energies, 5 runs (4 atoms, 9×9×9 k-mesh): from 6 s (bands at 45 k-points) to 11 s (bands at 320 k-points) on 4 vCPUs (AMD EPYC), summing to 45 s.", "BoltzTraP2, band interpolation and Boltzmann transport, 3 runs (4 atoms, 4 bands): from 6 s (45 irreducible k-points) to 7 s (256 irreducible k-points) on 4 vCPUs (AMD EPYC), summing to 20 s.", "Together these used 4.3 vCPU-minutes."]}}